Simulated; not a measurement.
{"material": "V₃Ir on GaN(0001)", "family": "contacts to nitride semiconductors", "design": {"semiconductor": "GaN", "face": "(0001)", "contact": "V3Ir"}, "name": "V₃Ir on GaN(0001)", "semiconductor": "GaN", "semiconductor_face": "(0001)", "contact": "V3Ir", "contact_structure": "relaxed from COD 1523683", "contact_space_group": "Pm-3n", "spin": "none, so any magnetic order is left out", "terminating_element": null, "segregated_element": null, "method": "Periodic cells of alternating semiconductor and contact, each with two interfaces and its own orientation of the contact, which takes the strain. The learned potential PET-MAD chose each cell's endings and arrangement. Our DFT code then relaxed all but the semiconductor's middle in r²SCAN (PAW, 480 eV). A barrier joins r²SCAN's Fermi level to the bulk's HSE06 band edges through the electrostatic potential in that middle, with spin–orbit coupling in the valence edge. It is the named face's, and the interface energy is the mean of that face's and the opposite one's. The interface energy is against the bulk semiconductor and the strained contact, whose strain energy is the learned potential's, at the chemical potentials given, which are in the middle of any range that is left free, and against the pure element for any added atoms. That with no reservoir has each cell at the potentials that favour it least, of those that the two crystals allow. A relaxation has settled once its forces are under 0.12 eV/Å and the next step promises under 0.03 eV, or once they are under 0.35 eV/Å and two steps have gained under 0.03 eV.", "check_against_measurements": {"summary": "This method failed its comparison with measurements on such contacts. Against published electron barriers of 13 contacts on GaN and AlN, it was 1.16 eV off (root mean square), though studies of n-type and p-type layers differ by more than that among themselves. Within one study, the difference between two contacts was 1.00 eV off, which is worse than the 0.42 eV of predicting none. AlGaN₂, BN, most compounds and interface energies are unchecked. That comparison came before the search was made to favour stoichiometric faces, and a rerun of most of its cases was still worse than predicting none. The calculated gaps of GaN and AlN are 3.15 and 5.61 eV, against a measured 3.43 (Liu et al., MRS Proceedings) and 6.02 (Physical Review B 82, 075208, 2010). So these values are this method's, and aren't known to be a real contact's.", "properties": {}}, "notes": ["with one cell, the barrier is that of the arrangement found, and another search could give a different one", "on this polar face the barrier is rough, as the potential's slope in the semiconductor's middle is followed in a straight line to the face", "every interface is clean and at 0 K; the search lets the outer 3 to 4 Å of each crystal mix, which for a reactive metal can take up most or all of the contact, as that may be only 11 Å thick", "the search is short and can miss the lowest arrangement, and the barriers have no image lowering or band bending", "the k-mesh is shifted to leave out the zone's centre, so states at a band's very edge aren't sampled; a negative barrier means that the Fermi level lies in the band, and its size is rough", "VASP supplied the band edges' small steps from the k-mesh to the true extrema, and the spin–orbit shift", "in choosing the cells, any more or less N than a stoichiometric face has was priced at whichever end of the semiconductor's range of chemical potentials favours it least", "the search could add or remove outer atoms, so the element that meets the contact needn't be the one that usually ends this face"], "caution": "Some of these results are doubtful; see the notes after them.", "electron_barrier_eV": 1.11, "hole_barrier_eV": 2.04, "hse06_band_gap_eV": 3.15, "interface_energy_J_per_m2": 1.75, "interface_energy_with_no_reservoir_J_per_m2": 2.43, "values_are": "means over the cells", "cells_without_a_result": 0, "barrier_standard_error_eV": 0.27, "barrier_standard_error_is": "from the 0.27 eV by which such a contact's cells usually scatter", "chemical_potentials_against_the_elements_eV": {"Ga": -0.65, "N": -0.65, "V": -0.38, "Ir": -1.13}, "cells": [{"contact_face": "(111)", "contact_strains_percent": [-5.2, -5.2], "area_angstrom2": 35.2, "formula": "Ga32Ir10N36V31", "electron_barrier_eV": 1.11, "hole_barrier_eV": 2.04, "interface_energy_J_per_m2": 1.75, "rough_electron_barrier_at_the_opposite_face_eV": 0.76, "depth_of_the_deepest_atom_whose_bonding_differs_from_the_bulks_angstrom": 5.2, "k_mesh": [6, 6, 1], "largest_force_eV_per_angstrom": 0.088, "relaxation_settled": true, "thickest_mixed_layer_angstrom": 0.9, "contact_atoms": 41, "contact_atoms_over_3.6_angstrom_from_the_semiconductors": 25, "structure_from_the_learned_potential": {"lattice_angstrom": [[6.377, 0.0, 0.0], [-3.188, 5.523, 0.0], [-2.087, 2.038, 37.196]], "species": ["Ir", "V", "V", "V", "Ir", "V", "V", "V", "Ir", "N", "N", "N", "N", "Ga", "Ga", "Ga", "Ga", "N", "N", "N", "N", "Ga", "Ga", "Ga", "Ga", "N", "N", "N", "N", "Ga", "Ga", "Ga", "Ga", "N", "N", "N", "N", "Ga", "Ga", "Ga", "Ga", "N", "N", "N", "N", "Ga", "Ga", "Ga", "Ga", "N", "N", "N", "N", "Ga", "Ga", "Ga", "Ga", "N", "N", "N", "N", "Ga", "Ga", "Ga", "Ga", "N", "N", "Ga", "Ga", "N", "Ga", "N", "Ga", "N", "V", "N", "N", "V", "V", "V", "N", "Ir", "V", "V", "V", "Ir", "V", "V", "V", "Ir", "V", "V", "V", "Ir", "V", "V", "V", "Ir", "V", "V", "V", "Ir", "V", "V", "V", "Ir", "V", "V", "V"], "cartesian_positions_angstrom": [[4.787, 0.92, -14.948], [2.424, 1.408, -14.338], [0.016, 2.72, -14.332], [2.358, 4.149, -14.338], [-1.588, 4.602, -13.754], [-0.024, 0.564, -12.646], [4.301, 2.452, -12.646], [0.512, 5.254, -12.646], [1.604, 2.762, -12.529], [0.069, 5.483, -10.749], [4.722, 2.724, -10.749], [0.008, 0.074, -10.746], [1.599, 2.763, -10.469], [-1.589, 4.601, -10.182], [3.18, 1.783, -10.004], [-0.038, 1.88, -10.004], [1.655, 4.621, -10.003], [-1.591, 4.602, -8.19], [3.196, 1.82, -8.079], [-0.018, 1.848, -8.078], [1.613, 4.618, -8.078], [1.597, 2.763, -7.458], [4.773, 2.779, -7.453], [0.024, 0.004, -7.453], [-0.005, 5.505, -7.453], [0.009, 0.0, -5.512], [4.78, 2.768, -5.512], [-0.002, 5.516, -5.512], [1.596, 2.762, -5.514], [1.599, 4.602, -4.867], [3.188, 1.84, -4.867], [-1.593, 4.603, -4.856], [0.001, 1.844, -4.867], [1.594, 4.602, -2.917], [3.188, 1.841, -2.917], [-1.594, 4.602, -2.917], [0.0, 1.841, -2.917], [0.0, 0.0, -2.277], [4.783, 2.761, -2.277], [0.0, 5.522, -2.277], [1.594, 2.761, -2.277], [0.0, 0.0, -0.32], [4.783, 2.761, -0.32], [0.0, 5.522, -0.32], [1.594, 2.761, -0.32], [1.594, 4.602, 0.32], [3.188, 1.841, 0.32], [-1.594, 4.602, 0.32], [0.0, 1.841, 0.32], [1.594, 4.602, 2.277], [3.188, 1.841, 2.277], [-1.594, 4.602, 2.277], [0.0, 1.841, 2.277], [0.0, 0.0, 2.917], [4.783, 2.761, 2.917], [0.0, 5.522, 2.917], [1.594, 2.761, 2.917], [-0.001, -0.079, 4.82], [4.814, 2.76, 4.892], [-0.021, 5.578, 4.923], [1.579, 2.777, 4.902], [1.564, 4.626, 5.495], [3.2, 1.919, 5.549], [-1.588, 4.589, 5.526], [0.012, 1.778, 5.53], [3.209, 2.07, 7.562], [-1.663, 4.755, 7.556], [-0.0, 0.533, 7.619], [3.098, 0.203, 8.085], [1.574, 4.854, 7.514], [1.713, 3.092, 8.275], [0.062, 2.171, 8.752], [4.709, 3.02, 8.466], [-0.167, 5.838, 10.035], [1.591, 5.352, 10.457], [2.047, 3.509, 10.244], [4.577, 2.863, 10.53], [0.275, 2.606, 10.695], [2.871, 1.891, 11.037], [3.641, 4.315, 11.403], [6.095, 0.776, 11.473], [-0.356, 4.87, 12.085], [5.026, 2.338, 12.513], [1.079, 1.158, 12.796], [1.982, 5.258, 12.958], [2.708, 2.957, 13.496], [0.283, 3.404, 14.139], [-2.01, 4.762, 14.211], [3.484, 0.66, 14.255], [5.9, 1.132, 14.972], [1.901, 1.576, 15.667], [4.289, 2.958, 15.622], [1.904, 4.329, 15.679], [-0.48, 4.788, 16.387], [4.293, 1.118, 17.105], [0.311, 2.499, 17.11], [3.498, 5.254, 17.094], [2.705, 2.955, 17.822], [-1.28, 3.416, 18.532], [1.107, 4.8, 18.543], [1.904, 0.648, 18.532], [5.891, 1.115, 19.256], [1.128, 2.947, 19.996], [3.482, 4.324, 20.001], [3.499, 1.597, 20.004], [-0.488, 4.796, 20.679], [1.897, 5.234, 21.393], [1.132, 1.12, 21.391], [5.076, 2.514, 21.392]]}, "structure_relaxed_in_r2scan": {"lattice_angstrom": [[6.377, 0.0, 0.0], [-3.188, 5.523, 0.0], [-2.107, 2.049, 37.229]], "species": ["Ir", "V", "V", "V", "Ir", "V", "V", "V", "Ir", "N", "N", "N", "N", "Ga", "Ga", "Ga", "Ga", "N", "N", "N", "N", "Ga", "Ga", "Ga", "Ga", "N", "N", "N", "N", "Ga", "Ga", "Ga", "Ga", "N", "N", "N", "N", "Ga", "Ga", "Ga", "Ga", "N", "N", "N", "N", "Ga", "Ga", "Ga", "Ga", "N", "N", "N", "N", "Ga", "Ga", "Ga", "Ga", "N", "N", "N", "N", "Ga", "Ga", "Ga", "Ga", "N", "N", "Ga", "Ga", "N", "Ga", "N", "Ga", "N", "V", "N", "N", "V", "V", "V", "N", "Ir", "V", "V", "V", "Ir", "V", "V", "V", "Ir", "V", "V", "V", "Ir", "V", "V", "V", "Ir", "V", "V", "V", "Ir", "V", "V", "V", "Ir", "V", "V", "V"], "cartesian_positions_angstrom": [[4.79, 0.905, -14.955], [2.435, 1.412, -14.39], [0.015, 2.695, -14.384], [2.335, 4.149, -14.376], [-1.6, 4.589, -13.734], [0.04, 0.585, -12.643], [4.272, 2.464, -12.657], [0.498, 5.232, -12.676], [1.591, 2.772, -12.522], [0.071, 5.48, -10.751], [4.702, 2.719, -10.743], [0.006, 0.086, -10.751], [1.59, 2.768, -10.477], [-1.59, 4.598, -10.194], [3.167, 1.772, -10.01], [-0.055, 1.893, -10.008], [1.654, 4.628, -10.011], [-1.593, 4.601, -8.174], [3.191, 1.819, -8.071], [-0.02, 1.847, -8.071], [1.612, 4.617, -8.072], [1.594, 2.762, -7.464], [4.769, 2.776, -7.456], [0.021, 0.002, -7.456], [-0.007, 5.504, -7.456], [0.006, 0.002, -5.507], [4.776, 2.769, -5.507], [-0.006, 5.517, -5.506], [1.592, 2.763, -5.511], [1.595, 4.603, -4.87], [3.184, 1.84, -4.87], [-1.596, 4.603, -4.859], [-0.003, 1.845, -4.87], [1.594, 4.602, -2.917], [3.188, 1.841, -2.917], [-1.594, 4.602, -2.917], [0.0, 1.841, -2.917], [0.0, 0.0, -2.277], [4.783, 2.761, -2.277], [0.0, 5.522, -2.277], [1.594, 2.761, -2.277], [0.0, 0.0, -0.32], [4.783, 2.761, -0.32], [0.0, 5.522, -0.32], [1.594, 2.761, -0.32], [1.594, 4.602, 0.32], [3.188, 1.841, 0.32], [-1.594, 4.602, 0.32], [0.0, 1.841, 0.32], [1.594, 4.602, 2.277], [3.188, 1.841, 2.277], [-1.594, 4.602, 2.277], [0.0, 1.841, 2.277], [0.0, 0.0, 2.917], [4.783, 2.761, 2.917], [0.0, 5.522, 2.917], [1.594, 2.761, 2.917], [0.002, -0.07, 4.808], [4.813, 2.768, 4.884], [-0.021, 5.584, 4.911], [1.584, 2.789, 4.894], [1.569, 4.642, 5.496], [3.201, 1.926, 5.553], [-1.591, 4.598, 5.527], [0.016, 1.786, 5.538], [3.218, 2.065, 7.563], [-1.656, 4.752, 7.542], [0.015, 0.552, 7.624], [3.1, 0.198, 8.093], [1.582, 4.866, 7.504], [1.722, 3.092, 8.253], [0.078, 2.161, 8.806], [4.716, 3.015, 8.475], [-0.206, 5.83, 10.05], [1.535, 5.31, 10.512], [2.069, 3.506, 10.219], [4.563, 2.856, 10.526], [0.339, 2.62, 10.697], [2.885, 1.867, 11.051], [3.639, 4.314, 11.379], [6.145, 0.75, 11.412], [-0.366, 4.812, 12.116], [5.019, 2.297, 12.468], [1.07, 1.099, 12.804], [2.001, 5.222, 12.925], [2.719, 2.935, 13.496], [0.286, 3.391, 14.092], [-2.022, 4.755, 14.246], [3.477, 0.647, 14.246], [5.896, 1.123, 14.959], [1.898, 1.579, 15.669], [4.286, 2.936, 15.637], [1.878, 4.313, 15.655], [-0.488, 4.779, 16.384], [4.291, 1.119, 17.098], [0.287, 2.48, 17.102], [3.482, 5.26, 17.114], [2.692, 2.95, 17.828], [-1.284, 3.425, 18.54], [1.102, 4.792, 18.551], [1.891, 0.641, 18.54], [5.878, 1.119, 19.279], [1.119, 2.961, 20.004], [3.473, 4.303, 20.014], [3.481, 1.593, 20.016], [-0.497, 4.798, 20.68], [1.889, 5.252, 21.435], [1.091, 1.111, 21.422], [5.054, 2.503, 21.416]]}}], "notes_on_the_results": {"notes": ["in cell 1 one or more of the contact's atoms have at least four N neighbours, as in their nitride, which the mixed layer's thickness can miss; the barrier is that of this reacted interface", "in cell 1 the two interfaces together hold much more N than the semiconductor's formula gives, as the search could add and remove atoms; a real contact with less N to draw on could have another barrier", "the search could add or remove atoms at the chemical potentials given, as if from a reservoir, and the interface energy includes what that gained; had the two crystals been their only source, with pure elements left over, the same cells would give 2.43 J/m², or less if those elements reacted in turn"]}, "run_times": ["structure search with the learned potential PET-MAD (109 atoms): 521 s on 16 vCPUs (AMD EPYC).", "r²SCAN relaxation in our DFT code (109 atoms): 120 s on 16 vCPUs (AMD EPYC).", "r²SCAN single point in our DFT code (109 atoms): 438 s on 16 vCPUs (AMD EPYC)."]}